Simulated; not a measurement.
{"formula": "Y5Pd4Zn", "space_group": "P4/mmm", "property": "orbital make-up of the electronic states", "method": {"name": "r²SCAN, with Löwdin's projections of the states", "program": "our DFT code", "known_error": "In our tests on 61 crystals, our DFT code and VASP agreed within 0.05 eV on a centre and 1 point on a share nine times in ten, but another choice of orbitals often changes a share by 10 to 60% of itself, and typically moves a centre by 0.1 eV, or by 0.3 for an early metal's d and 0.7 for a metal's p."}, "notes": ["Our DFT code projects the states on free atoms' orbitals, made orthogonal by Löwdin's method, and our own script averages over energy, so counts and shares are approximate.", "A shell's centre is the mean energy of the middle 80% of its filled states, over all its element's atoms, and its marks are the means around their 10% and 90% points. Its count includes its share of the bonds, so a formally empty shell has one too.", "In our tests against measurement (in arXiv:1505.05245 and arXiv:2007.11150), r²SCAN put the d states of Zn and Cd 1.6 to 3.2 eV too high.", "Energies are from the Fermi level, and states are counted down to −12 eV, or −17 for Y 4d and Zn 3d. A shell may have gaps between its marks, so its centre is a mean and needn't be a level. Weight in a distant band can pull a mark far out, and the centre too.", "Densities of states are of both spins, and are converged to about 5%, except beside narrow peaks and in dips. Those at the Fermi level are averaged over about 0.1 eV, so beside a steep edge they take in its tail.", "The rest of the states lies in shells that aren't named, such as most elements' outer s, or in no orbital, as between the atoms. Most metals' empty p shells aren't projected on, so their neighbours' counts and shares take in part of that weight.", "The d shell of Y is wide enough to take in part of the neighbours' states, so its weight in the filled states and at the Fermi level can be too high."], "structure": {"cell": {"a": 3.513, "c": 17.545}, "sites": [["Y", "1a", 0, 0, 0], ["Y", "2g", 0, 0, 0.1989], ["Y", "2g", 0, 0, 0.3969], ["Pd", "2h", 0.5, 0.5, 0.0998], ["Pd", "2h", 0.5, 0.5, 0.2999], ["Zn", "1d", 0.5, 0.5, 0.5]], "relaxed_in": "r²SCAN", "starting_structure": "a calculated one from the Alexandria database"}, "values": {"filled_shells": {"Y 4d": {"electrons_per_atom": 2.1, "centre_eV": -2.27, "lower_mark_eV": -4.3, "upper_mark_eV": -0.3}, "Pd 4d": {"electrons_per_atom": 9.3, "centre_eV": -3.39, "lower_mark_eV": -4.1, "upper_mark_eV": -2.5}, "Zn 3d": {"electrons_per_atom": 9.9, "centre_eV": -7.31, "lower_mark_eV": -7.4, "upper_mark_eV": -7.2}}, "states_at_the_fermi_level_per_eV_per_atom": 0.61, "mean_states_per_eV_per_atom_in_ranges_from_the_fermi_level": {"−1.5 to 0 eV": 0.49, "−0.3 to 0 eV": 0.59, "0 to 0.3 eV": 0.67, "0 to 1.5 eV": 0.87}, "shares_at_the_fermi_level_percent": {"Y 4d": 60, "Pd 4d": 12, "the rest": 27}, "states_at_the_fermi_level_per_eV_per_atom_of_its_element": {"Y 4d": 0.73, "Pd 4d": 0.19, "Zn 3d": 0.015}}, "ground_state": {"method": "r²SCAN", "program": "our DFT code", "energy_above_hull_meV_per_atom": 28, "magnetic_order": "none"}, "notes_on_the_results": {"notes": ["Within 1.5 eV of the Fermi level the density of states, per eV and atom and averaged over about 0.1 eV, is highest (1.45) at +1.25 eV. It stays above half of that from +0.63 to +1.48 eV. Within 1.5 eV of the Fermi level it is lowest (0.40) at −1.10 eV."]}, "run_times": {"this_property": ["Our DFT code, r²SCAN single point with density of states (10 atoms, 300 k-points, 1,444-point k-mesh for the density of states): 24 s on 16 vCPUs (AMD EPYC)."]}}